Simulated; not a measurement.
{"formula": "AgCuF5", "space_group": "P-1", "property": "electric field gradients and quadrupole couplings", "method": {"name": "r²SCAN+U (U = 3 eV on Cu)", "program": "dft", "known_error": "In our tests on 74 crystals, none a known magnet or with a U, 83 quadrupole couplings lay typically 10% from the measured ones, but small ones can be far off, and in four salts with nearly degenerate d orbitals Fe's Mössbauer splittings were mostly 1.6 to 3 times too large."}, "notes": ["The gradients are for atoms at rest. Vzz is the tensor's principal value of largest size. A coupling is the size of eQVzz/h, for the isotope's tabulated quadrupole moment Q (Stone, IAEA, INDC(NDS)-0833, 2021). A site's number counts its element's sites in the structure's order.", "The gradients are those of the magnetic state, whose order, uneven filling of the orbitals or slight distortion can give a site a gradient or an asymmetry that the structure's symmetry forbids. Where it makes a site's atoms differ, the largest is given. An NQR line leaves out the hyperfine field of that order, which would split it.", "The remaining notes are on the crystal's structure and ground state.", "In our tests on five chlorides and bromides, the gap in r²SCAN with a U was up to 1.5 eV too narrow. We have tested no fluoride, whose gap may be several eV too narrow.", "r²SCAN+U can choose the wrong magnetic order, or give one to a crystal that really has none.", "Where Cu is beyond divalent, the gap and the moments can be false: r²SCAN with a U gave both to LaCuO₃, whose films are paramagnetic metals (Wang et al., arXiv:2504.07369, 2025)."], "caution": "Some of these results are doubtful; see the notes after them.", "structure": {"cell": {"a": 3.74, "b": 5.386, "c": 5.17, "alpha": 95.44, "beta": 106.21, "gamma": 104.99}, "sites": [["Ag", "1a", 0, 0, 0], ["Cu", "1g", 0, 0.5, 0.5], ["F", "1h", 0.5, 0.5, 0.5], ["F", "2i", 0.0568, 0.2998, 0.8235], ["F", "2i", 0.2362, 0.84, 0.7571]], "relaxed_in": "r²SCAN+U (U = 3 eV on Cu)", "starting_structure": "a calculated one, made by putting other elements into a structure from the Materials Project or the Crystallography Open Database and relaxing it with the learned potential PET-OMat"}, "values": {"sites": {"Ag": {"Vzz_1e21_V_per_m2": -21.3, "asymmetry": 0.13}, "Cu": {"Vzz_1e21_V_per_m2": 21.1, "asymmetry": 0.9, "Vzz_axis": "along a (towards a neighbouring F)", "isotope": "63Cu", "quadrupole_coupling_size_MHz": 112, "highest_NQR_line_MHz": 63.1}, "F1": {"Vzz_1e21_V_per_m2": 18.0, "asymmetry": 0.11}, "F2": {"Vzz_1e21_V_per_m2": 25.4, "asymmetry": 0.08}, "F3": {"Vzz_1e21_V_per_m2": 17.4, "asymmetry": 0.51}}}, "ground_state": {"method": "r²SCAN+U", "program": "dft", "energy_above_hull_meV_per_atom": 1, "magnetic_order": "antiferromagnetic"}, "notes_on_the_results": {"notes": ["By Löwdin's projections, Cu's d orbitals hold 9.05 electrons, and dxy + dx²−y² − (dxz + dyz)/2 − dz² is +0.62, with z along the axis of Vzz. These counts move charge from anions to cations, so they compare only between sites with like neighbours, and to about 0.03 electron. A positive imbalance makes Vzz more positive, but uneven p orbitals, which aren't counted, often outweigh it.", "Where the asymmetry is near 1, Vzz's sign and axis say little.", "The remaining notes are on the crystal's structure and ground state.", "The electrons with a U may settle in several states, and this is the lowest that a search found in this cell."]}, "run_times": {"this_property": ["r²SCAN+U single point with electric field gradients (14 atoms, 245 k-points, spin-polarised): 43 s on 16 vCPUs (Intel Xeon).", "r²SCAN+U single point (14 atoms, 245 k-points, spin-polarised): 48 s on 16 vCPUs (Intel Xeon).", "Together these used 24 vCPU-minutes."]}}